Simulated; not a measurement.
{"formula": "TaZn2", "space_group": "Fd-3m", "property": "Bader charges", "method": {"name": "r²SCAN, with Bader's analysis of the density", "program": "our DFT code", "known_error": "In our tests on over 100 crystals, our DFT code's and VASP's mean charges of an element differed by 0.01 e in the median, and by about 0.3 e at most, in perchlorates, where our DFT code's match a calculation with all the electrons."}, "notes": ["A Bader charge is not an oxidation state: in a salt it's usually smaller, and in an alloy it also counts how the atoms share the space.", "Our own script averages the atoms' charges, and gives any maximum of the density on a bond between two like atoms of a non-metal or metalloid to those atoms.", "Electrons between the atoms, as in an electride, count as an atom's unless the density has a maximum there.", "The values leave out spin–orbit coupling."], "structure": {"origin_choice": 2, "cell": {"a": 7.039}, "sites": [["Ta", "8a", 0.125, 0.125, 0.125], ["Zn", "16d", 0.5, 0.5, 0.5]], "relaxed_in": "r²SCAN", "starting_structure": "a calculated one from the Open Quantum Materials Database"}, "values": {"mean_charges_e": {"Ta": 0.63, "Zn": -0.31}, "mean_basin_volumes_Å3": {"Ta": 17.1, "Zn": 13.2}}, "ground_state": {"method": "r²SCAN", "program": "our DFT code", "energy_above_hull_meV_per_atom": 0, "magnetic_order": "none"}, "run_times": {"this_property": ["Our DFT code, r²SCAN single point with Bader charges (6 atoms, 1,024 k-points): 17 s on 4 vCPUs (Intel Xeon)."]}}